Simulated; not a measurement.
{"formula": "LiTaO3", "space_group": "R3c", "property": "point defect", "of": {"defect": "Li on Ta's site"}, "method": {"name": "HSE06 supercell at one k-point, with the atoms relaxed from where r²SCAN left them after a search in PBEsol, and corrected for its size, with r²SCAN's changes of energy in a larger supercell of 190 atoms", "program": "VASP 6.6.1, with our DFT code for the band gap and the permittivities, and pydefect 0.10.1 for the correction", "known_error": "This sort of defect wasn't checked systematically, but donors' levels deeper than 0.1 eV were 0.3 eV from measured ones on average, and anion vacancies' 0.5 eV; those tests had no larger supercell and no relaxation in the hybrid."}, "notes": ["Charges from +4 to −4 were calculated, in a supercell of 80 atoms whose images lie 10.3 Å apart. There, at one mean-value k-point, away from Γ, VASP relaxed 66 defect structures with PBEsol, and then, with r²SCAN, the best at each charge that the defect held. A relaxation stops, often at its first step in the second functional, once it is predicted to gain under 4 meV more in the first or 8 meV in the second, and that gain is counted. One that runs out of steps may have up to 50 meV left. The size correction (after Kumagai and Oba) uses a static permittivity of 33 to 39 by axis.", "In such a compound of Ta, HSE06's gap may be too wide as well as too narrow, and the levels' depths err with it.", "The remaining notes are on the crystal's structure and ground state.", "In a wide-gap oxide of Ti, V, Nb, Ta, Mo or W, the gap in r²SCAN is typically 0 to 15% below the measured edge of absorption, by our tests.", "With spin–orbit coupling a gap in r²SCAN is usually too narrow, so it needn't be nearer the real one than the gap without."], "caution": "Some of these results are doubtful; see the notes after them.", "values": {"host_band_gap_eV": 5.41, "stable_charges": null, "transition_levels": [{"charges": "+4/+1", "above_valence_band_eV": null, "below_conduction_band_eV": null}, {"charges": "+1/0", "above_valence_band_eV": null, "below_conduction_band_eV": null}, {"charges": "0/-4", "above_valence_band_eV": 2.05, "below_conduction_band_eV": 3.36}]}, "structure": {"cell": {"a": 5.136, "c": 13.8}, "sites": [["Li", "6a", 0, 0, 0], ["Ta", "6a", 0, 0, 0.2168], ["O", "18b", 0.0471, 0.3437, 0.2856]], "relaxed_in": "r²SCAN", "starting_structure": "a measured one from the Crystallography Open Database"}, "ground_state": {"method": "r²SCAN", "program": "our DFT code", "energy_above_hull_meV_per_atom": 0, "magnetic_order": "none"}, "notes_on_the_results": {"notes": ["VASP then relaxed the perfect cell and ten of the defect's structures in HSE06, on the same lattice. The perfect cell's atoms moved by up to 0.02 Å, which gained 0.08 eV, and the defect's structures were given the same moves beforehand. The valence-band top is the perfect cell's highest level, moved by r²SCAN's step from its k-point to the true top. The gap of 5.41 eV is HSE06's by our DFT code on r²SCAN's structure, plus the 0.02 eV by which relaxing widened it at the cell's k-point. These values leave out spin–orbit coupling, which narrows the ground state's gap by 0.13 eV.", "The study in r²SCAN has these doubts. At a charge of +1, but for the move of the valence-band top to HSE06's, holes are bound hardly more deeply than in the perfect crystal, if at all, and may lie on the host. So that charge isn't counted. The closed shell at a charge of +2 came out unstable beside a stable open one, from whose structure it wasn't started. So a lower form or spin of it may have been missed, and its energy and levels aren't settled. Whether a charge more positive than 0 is stable isn't known, since that turns on an energy that this method can't give. The hybrid started only from its structures, so a level beside a charge of +2 and +1 isn't settled here either.", "With r²SCAN, VASP also relaxed the states that are stable or nearly so in a larger supercell, of 190 atoms whose images lie 13.7 Å apart, and corrected them likewise. That changed their energies by −0.54 eV at +4, +0.02 eV at +3, +0.26 eV at +2, +0.06 eV at +1, −0.01 eV at 0, −0.03 eV at −1, 0.00 eV at −2, −0.02 eV at −3 and +0.11 eV at −4. HSE06 wasn't run in that cell, and its energies at those charges are given the same changes.", "As the Fermi level rises through the gap, the defect's charge seems to go from +4 to +1, then 0, then −4. (+4/+1) isn't settled, and came out 1.30 eV above the valence-band top and 4.10 eV below the conduction-band bottom. It takes more than one electron at once (negative U), and there the charge +3 lies 0.89 eV higher and +2 lies 1.13 eV higher. (+1/0) isn't settled, and came out 1.63 eV above the valence-band top and 3.78 eV below the conduction-band bottom. (0/−4) lies 2.05 eV above the valence-band top and 3.36 eV below the conduction-band bottom. It takes more than one electron at once (negative U), and there the charge −1 lies 0.25 eV higher, −2 lies 0.78 eV higher and −3 lies 0.52 eV higher.", "Counting from the valence-band top, the study from r²SCAN's energies, in HSE06's gap of 5.39 eV on r²SCAN's structure, has (+4/+1) at 1.06 eV; (+1/0) at 1.64 eV; (0/−4) at 1.94 eV. Not all of that study's levels are settled.", "At a charge of −4, it has 6 O at 2.07 to 2.11 Å and 1 Li at 2.43 Å, where Ta had 6 O at 1.90 to 2.07 Å, and one Li atom has moved 1.6 Å towards the defect's site. At a charge of 0, it has 6 O at 1.87 to 2.13 Å, where Ta had 6 O at 1.90 to 2.07 Å, and lies 0.5 Å off the site, and one O atom has moved 1.8 Å off its site. At a charge of +1, with one unpaired electron and 93% of the atoms' spin on three O, it has 5 O at 1.82 to 2.18 Å, where Ta had 6 O at 1.90 to 2.07 Å, and lies 0.7 Å off the site, and one O atom has moved 1.8 Å off its site. At a charge of +4, it has 4 O at 1.74 to 1.95 Å, where Ta had 6 O at 1.90 to 2.07 Å, and lies 1.9 Å off the site, and 2 O atoms have moved 1.5 to 1.6 Å off their sites.", "At a charge of −2 it can rearrange, but the best such structure that was found misses being stable by 0.78 eV where it comes nearest: it has 6 O at 1.91 to 2.30 Å, where Ta had 6 O at 1.90 to 2.07 Å, and lies 0.3 Å off the site, and one O atom has moved 1.0 Å off its site.", "The defect's own relaxation in HSE06 gained 1.20 eV at +4, 0.16 eV at +3, 0.09 eV at +2, 0.04 eV at +1, 0.05 eV at 0, 0.03 eV at −1, 0.03 eV at −2, 0.03 eV at −3 and 0.02 eV at −4.", "The following capture's numbers are only for information, and aren't settled, since one of its two states isn't counted as stable. At a charge of 0 the defect can capture an electron from the conduction-band bottom, which frees 3.11 eV. Its luminescence isn't settled, since with the atoms held the charge of −1 didn't stay on the defect, so these numbers are only for information. The atoms then move, by 7.8 amu^½ Å in mass-weighted distance, and give 3.30 eV to phonons, which is more than that, so it gives off no light. Of that relaxation, 0.23 eV is the correction for the cell's size, mostly for the ions' polarisation beyond it. The motion and its forces are only those within the cell. By the forces that set off that motion, the phonons' mean energy is 13 meV, and so the Huang–Rhys factor is 256. The two states' parabolas cross 0.00 eV up, which is the classical barrier to capture without light. Any error in HSE06's gap passes into these energies. This capture is at the level (0/−1), 2.30 eV above the valence-band top and 3.11 eV below the conduction-band bottom. That isn't among the levels above, since the state at a charge of −1 misses being stable by 0.25 eV where it comes nearest. In that state, with one unpaired electron and 95% of the atoms' spin on two O, it has 5 O at 1.90 to 2.04 Å, where Ta had 6 O at 1.90 to 2.07 Å, and lies 0.5 Å off the site, and one O atom has moved 1.0 Å off its site.", "This Li has no valence electron left to give once the defect's charge is −4, so at 0 and +4 the further holes are on the host's atoms, some of which may have formed a new bond. Only the nearest neighbours are listed, so longer bonds may be left out.", "The remaining notes are on the crystal's structure and ground state.", "Learned potentials relaxed some other structures of this formula and put them higher, and DFT didn't calculate them, so one may still be lower."]}, "run_times": {"this_property": ["Our DFT code, r²SCAN single point (10 atoms, 108 k-points): 4 s on 4 vCPUs (Intel Xeon 6975P-C).", "Our DFT code, HSE06 single point with band energies (10 atoms, 4×4×4 k-mesh, bands at 3 k-points): 14 s on 16 vCPUs (Intel Xeon).", "Our DFT code, r²SCAN single point with band energies (10 atoms, 6×6×6 k-mesh, bands at 4 k-points): 6 s on 4 vCPUs (AMD EPYC 9R45).", "Our DFT code, r²SCAN DFPT Γ-point phonons, permittivity and Born charges with their ground state (10 atoms, 108 k-points, 108-point k-mesh for the density and further k-points of its own for the field's response): 42 s on 4 vCPUs (Intel Xeon Platinum 8259CL).", "pydefect, finite-size charge corrections, 88 runs: 1 to 3 s each on 4 vCPUs, summing to 3.2 min.", "Its runs, timed or not, include those on the perfect crystal, and the semilocal search for the defect's structures."]}}